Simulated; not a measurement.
{"formula": "BiI3", "space_group": "R-3", "property": "band gap under pressure", "method": {"name": "r²SCAN+rVV10, from cells of slightly less and more volume with the shape and atoms relaxed, at 0 K", "program": "dft", "known_error": "In our tests of r²SCAN on nine mostly stiff crystals without moments, the gap's dE/d ln V was on average 1.0 eV from the measured one and its dE/dP 7 meV per GPa, though a soft crystal's error per GPa can be many times that."}, "notes": ["Its molecules, chains or layers are only weakly bound to one another, so the modulus, and any slope per GPa, is rough.", "The slopes leave out spin–orbit coupling, which can change them.", "The remaining notes are on the crystal's structure and ground state.", "Without spin–orbit coupling, the gap in r²SCAN+rVV10 of a compound of Pb, Bi or Po can be far wider than the real one, as it is in PbTe and Bi₂Te₃.", "With spin–orbit coupling a gap in r²SCAN+rVV10 is usually too narrow, so it needn't be nearer the real one than the gap without."], "caution": "Some of these results are doubtful; see the notes after them.", "structure": {"cell": {"a": 7.55, "c": 20.871}, "sites": [["Bi", "6c", 0, 0, 0.1666], ["I", "18f", 0.0033, 0.3353, 0.9198]], "relaxed_in": "r²SCAN+rVV10", "starting_structure": "a measured one from the Crystallography Open Database"}, "values": {"gap_slope_with_pressure_meV_per_GPa": -78.0, "gap_slope_with_log_volume_eV": 0.93, "least_direct_gap_slope_with_log_volume_eV": 1.0, "hydrostatic_bulk_modulus_GPa": 11.9}, "measured": ["The measured bulk modulus is 14 ± 2 GPa, by x-ray diffraction under pressure (Yue et al., National Science Review, 2024).", "A bulk modulus that is fitted to volumes under pressure depends on how fast the fit lets it rise with pressure, and can be off by several per cent. At room temperature it also tends to lie below its value at 0 K.", "Measured: bulk modulus 11.7 GPa (trigonal BiI3-type (hR24), high-pressure powder XRD).", "Measured: bulk modulus 14 GPa (trigonal layered R-3, synchrotron XRD in diamond anvil cell)."], "ground_state": {"method": "r²SCAN+rVV10", "program": "dft", "energy_above_hull_meV_per_atom": 0, "band_gap_eV": 2.72, "band_gap_with_spin_orbit_eV": 1.5, "magnetic_order": "none"}, "notes_on_the_results": {"notes": ["With 2% less and more volume (steps of 0.02 in ln V), and the shape and atoms relaxed, the pressure changes by +0.26 and −0.22 GPa, which is a bulk modulus of 11.9 GPa. Each 1% of volume changes a by 0.27% and c by 0.45%.", "The r²SCAN+rVV10 gap changes by −20 meV when squeezed and by +17 meV when stretched, so dE/d ln V is 0.93 eV and dE/dP is −78.0 meV per GPa.", "The least direct gap changes by −21 meV when squeezed and by +19 meV when stretched, so its dE/d ln V is 1.00 eV and its dE/dP is −84.0 meV per GPa.", "A slope of under 1 eV in the volume is within the method's error, so even its sign is unsure."]}, "run_times": {"this_property": ["r²SCAN+rVV10 relaxation in a fixed cell, 5 runs (8 atoms, 5×5×5 k-mesh): from 8 s (1 step) to 15 s (3 steps) on 16 vCPUs (AMD EPYC), summing to 59 s.", "r²SCAN+rVV10 single point with band energies, 3 runs (8 atoms, 3×3×3 k-mesh, bands at 18 k-points): 10 to 15 s each on 4 vCPUs (AMD EPYC), summing to 36 s.", "Together these used 18 vCPU-minutes."]}}